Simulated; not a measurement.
{"formula": "Sc2InIrO8", "space_group": "Cmmm", "property": "a calculation that gave no result", "of": {"calculation": "magnetocrystalline anisotropy", "settings": {"functional": "r2SCAN", "self-consistent": false}}, "method": {"name": "magnetocrystalline anisotropy, for the crystal as relaxed in r²SCAN", "program": "dft"}, "notes": ["The remaining notes are on the crystal's structure and ground state.", "Without a U, r²SCAN can turn an insulating oxide or halide with moments into a metal.", "The magnetic orders were compared without spin–orbit coupling, which is strong on Ir, and can change which is lowest.", "r²SCAN can give a metal moments that are too large, or that the real one lacks, and can choose the wrong order."], "caution": "The crystal's structure or ground state is in some doubt; see the notes after the results.", "structure": {"cell": {"a": 6.609, "b": 6.791, "c": 6.448}, "sites": [["Sc", "4k", 0, 0, 0.2452], ["In", "2b", 0.5, 0, 0], ["Ir", "2c", 0.5, 0, 0.5], ["O", "4g", 0.1928, 0, 0], ["O", "4h", 0.2137, 0, 0.5], ["O", "8n", 0, 0.3088, 0.2858]], "relaxed_in": "r²SCAN", "starting_structure": "a calculated one from the Alexandria database"}, "ground_state": {"method": "r²SCAN", "program": "dft", "energy_above_hull_meV_per_atom": 93, "magnetic_order": "ferromagnetic", "kind_of_order_is_decided_in_this_method": false}, "notes_on_the_results": {"notes": ["The anisotropy is not settled, since the spins' response to spin–orbit coupling could not be solved.", "The remaining notes are on the crystal's structure and ground state.", "The magnetic order is undecided, since the lowest states are too close to rank with confidence.", "Spin–orbit coupling takes the ground state's density of states at the Fermi level from 0.16 to 0.22 per eV per atom."]}, "run_times": {"this_calculation": ["r²SCAN single point with force-theorem magnetic anisotropy, stopped by an error (12 atoms, 256 k-points, spin-polarised): 30 s on 16 vCPUs (AMD EPYC)."]}}